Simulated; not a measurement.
{"formula": "Y5Os4Si14", "space_group": "P2_1/c", "property": "electric field gradients and quadrupole couplings", "method": {"name": "r²SCAN", "program": "dft", "known_error": "These runs use's own PAW data, which differ from the ground state's."}, "notes": ["The gradients are for atoms at rest. Vzz is the tensor's principal value of largest size. A coupling is the size of eQVzz/h, for the isotope's tabulated quadrupole moment Q (Stone, IAEA, INDC(NDS)-0833, 2021). A site's number counts its element's sites in the structure's order.", "Spin–orbit coupling is left out, which can move the gradients at and beside Os. In our tests it moved some heavy elements' by next to nothing, and Bi's in Bi₂Se₃ by over half."], "caution": "Some of these results are doubtful; see the notes after them.", "values": {"sites": {"Y1": {"Vzz_1e21_V_per_m2": -1.82, "asymmetry": 0.13}, "Y2": {"Vzz_1e21_V_per_m2": -6.09, "asymmetry": 0.99}, "Y3": {"Vzz_1e21_V_per_m2": -6.0, "asymmetry": 0.81}, "Os1": {"Vzz_1e21_V_per_m2": 18.2, "asymmetry": 0.99, "isotope": "189Os", "quadrupole_coupling_size_MHz": 378, "highest_NQR_line_MHz": 218}, "Os2": {"Vzz_1e21_V_per_m2": -6.9, "asymmetry": 0.83, "Vzz_axis": "towards a neighbouring Si", "isotope": "189Os", "quadrupole_coupling_size_MHz": 143, "highest_NQR_line_MHz": 79.6}, "Si1": {"Vzz_1e21_V_per_m2": 9.03, "asymmetry": 0.99}, "Si2": {"Vzz_1e21_V_per_m2": -3.21, "asymmetry": 0.42}, "Si3": {"Vzz_1e21_V_per_m2": -2.78, "asymmetry": 0.48}, "Si4": {"Vzz_1e21_V_per_m2": -3.3, "asymmetry": 0.39}, "Si5": {"Vzz_1e21_V_per_m2": -2.91, "asymmetry": 0.27}, "Si6": {"Vzz_1e21_V_per_m2": -2.68, "asymmetry": 0.87}, "Si7": {"Vzz_1e21_V_per_m2": 2.53, "asymmetry": 0.78}}}, "structure": {"cell": {"a": 12.82, "b": 8.031, "c": 7.931, "beta": 98.49}, "sites": [["Y", "2a", 0, 0, 0], ["Y", "4e", 0.3624, 0.2452, 0.3421], ["Y", "4e", 0.3637, 0.7487, 0.3369], ["Os", "4e", 0.0005, 0.6267, 0.8707], ["Os", "4e", 0.2528, 0.5, 0.5599], ["Si", "4e", 0.0003, 0.6665, 0.1651], ["Si", "4e", 0.1777, 0.0067, 0.7618], ["Si", "4e", 0.1775, 0.2209, 0.5495], ["Si", "4e", 0.1777, 0.5063, 0.8225], ["Si", "4e", 0.178, 0.7205, 0.0366], ["Si", "4e", 0.4398, 0.5004, 0.6061], ["Si", "4e", 0.4491, 0.0002, 0.6145]], "relaxed_in": "r²SCAN", "starting_structure": "a calculated one from the Materials Project"}, "ground_state": {"method": "r²SCAN", "program": "dft", "energy_above_hull_meV_per_atom": 0, "magnetic_order": "none"}, "notes_on_the_results": {"notes": ["By Löwdin's projections in the DFT code, Os1's d orbitals hold 7.28 electrons, and dxy + dx²−y² − (dxz + dyz)/2 − dz² is +0.06, with z along the axis of Vzz; Os2's d orbitals hold 7.27 electrons, and dxy + dx²−y² − (dxz + dyz)/2 − dz² is −0.09, with z along the axis of Vzz. These counts move charge from anions to cations, so they compare only between sites with like neighbours, and to about 0.03 electron. A positive imbalance makes Vzz more positive, but uneven p orbitals, which aren't counted, often outweigh it.", "At Y1, Y2, Y3, Si1, Si2, Si3, Si4, Si5, Si6 and Si7, a coarser mesh of k-points may change the gradient by up to a quarter, or by 0.04 × 10²¹ V/m² where it is small.", "We haven't compared a gradient at Os1 and Os2 with measurement, so the known error doesn't cover it.", "Where the asymmetry is near 1, Vzz's sign and axis say little."]}, "run_times": {"this_property": ["r²SCAN single point with electric field gradients (46 atoms, 120 k-points): 1.8 min on 16 vCPUs (Intel Xeon).", "r²SCAN single point with electric field gradients on a coarser k-mesh as a check (46 atoms, 72 k-points): 54 s on 4 vCPUs (AMD EPYC).", "r²SCAN single point (46 atoms, 108 k-points): 52 s on 16 vCPUs (AMD EPYC).", "Together these used 46 vCPU-minutes."]}}